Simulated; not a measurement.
{"material": "Pm-3m HoTl(100) on Fm-3m TiN(100)", "family": "joints between two conductors", "design": {"substrate": "TiN", "film": "HoTl", "fit": 1}, "method": "One abrupt interface between two stoichiometric slabs in vacuum, at 0 K, with the film strained to the substrate. Each crystal was relaxed beforehand in r²SCAN+rVV10 in VASP. The learned potential PET-MAD ranked its faces and endings, and with D3 chose the arrangement, and but for a ferromagnet set the film's thinning and inner displacements and each slab's far face, which DFT holds as they are. r²SCAN+rVV10 in our DFT code (PAW, 480 eV, dipole correction) relaxed up to 6 Å on each side of the interface, and the same atoms of each slab alone, for up to three pairs of endings. The values are those of the pair with the highest work of separation less what its two cuts cost in the potential.", "check_against_measurements": {"summary": "The works were compared with published values for 30 pairs. The 6 pairs of solid elements, whose values rest on estimated surface energies, were 0.27 J/m² off (root mean square), but the 24 of a metal on a carbide, nitride or boride, mostly measured as liquid drops and then raised by 28% (the median by which the solid metals' calculated surface energies exceed their liquids' measured surface tensions), were 1.3 J/m² too high on average, and their differences hardly beat predicting none (1.15 against 1.26 J/m²). The work functions of 41 faces, nearly all of elements, were 0.31 eV off, and 0.11 eV too low on average. Works between other compounds, and the distance, are unchecked. About a fifth of the library was added after this comparison: most of its magnets, ordered alloys and semimetals, every crystal of over 24 atoms, and those with Pr, Nd or a noble gas.", "properties": {"work of separation": {"bar": "missed, with an error in a change of 1.18 J/m², against a bar of 0.45 and 1.44 for predicting no change", "least_change_taken_as_resolved": "1.45 J/m²"}, "contact potential": {"bar": "missed, with an error in a change of 0.41 eV, against a bar of 0.30 and 0.82 for predicting no change", "least_change_taken_as_resolved": "0.45 eV"}}}, "known_limit": "Where our DFT code holds a lanthanide's 4f shell in the core, it uses pslibrary's PAW files with an added f projector. That projector was set by agreement with VASP, so a repeat in VASP isn't wholly independent. Where a line on other endings gives only their values, their warnings weren't printed. Such an ending may have a field, charge in its bands, next to no gap or rearranged atoms, as about half of those in a test of junctions did.", "warnings": ["The 4f electrons of Ho are held in the core, as for a trivalent atom.", "Nothing tests whether the two crystals would react, or whether this interface could be grown. Other faces, endings or oxygen contents can give very different values."], "substrate": {"formula": "TiN", "space_group": "Fm-3m", "lattice_lengths_A": [4.233, 4.233, 4.233], "face": "(100)", "cells_in_the_ending": 1, "outer_planes_before_relaxing": "TiN, TiN at 2.1 Å", "bare_work_function_eV": 2.81}, "film": {"formula": "HoTl", "space_group": "Pm-3m", "lattice_lengths_A": [3.731, 3.731, 3.731], "face": "(100)", "cells_in_the_ending": 1, "outer_planes_before_relaxing": "Ho, Tl at 1.9 Å", "bare_work_function_eV": 3.45}, "fit": "5 cells of HoTl(100) on 8 of TiN(100), with [02-1] along [001], in 71.7 Å² and 136 atoms; the film is strained by +1.5% and +1.5% in the plane and −2.6% along its normal", "values": {"work_of_separation_J_per_m2": 2.14, "shortest_distance_across_A": 2.33, "contact_potential_eV": 0.65}, "standard_errors": {}, "definitions": {"work_of_separation_J_per_m2": "The energy to part the interface into two relaxed slabs, with the film still strained.", "shortest_distance_across_A": "The shortest distance between an atom of the substrate and one of the film.", "contact_potential_eV": "The film's work function less the substrate's, on the bare faces that join."}, "search": ["the learned potential PET-MAD, with D3's dispersion, relaxed 32 placings of 2 pairs of endings, and has a work of separation of 2.02 J/m² for this one", "TiN ends, before relaxing and in one cell of its face, in TiN, TiN at 2.1 Å", "HoTl ends, before relaxing and in one cell of its face, in Ho, Tl at 1.9 Å", "the potential has no spin, and was given Y in place of Ho"], "other_endings": ["in the same DFT with HoTl ending in Tl, Ho at 1.9 Å, which ranks 1.19 J/m² behind: contact potential +1.40 eV and work of separation 0.94 J/m²"], "bonding": "shortest distance across 2.33 Å (Ho–N, the film's atom first); contacts within 1.17 times their covalent radii and 0.7 Å of both atoms' shortest: Ho–N 7.0 per nm² at 2.33–2.37 Å, Ho–Ti 2.8 per nm² at 2.97–3.00 Å", "structure": {"cell_A": [[5.986, 5.986, 0.0], [-5.986, 5.986, 0.0], [0.0, 0.0, 40.32]], "symbols": "Ti N Ti N Ti N Ti N Ti N Ti N Ti N Ti N Ti N Ti N Ti N Ti N Ti N Ti N Ti N Ti N Ti N Ti N Ti N Ti N Ti N Ti N Ti N Ti N Ti N Ti N Ti N Ti N Ti N Ti N Ti N Ti N Ti N Ti N Ti N Ti N Ti N Ti N Ti N Ti N Ti N Ti N Ti N Ti N Ti N Ti N Ti N Ti N Tl Ho Tl Ho Tl Ho Tl Ho Tl Ho Tl Ho Tl Ho Tl Ho Tl Ho Tl Ho Tl Ho Tl Ho Tl Ho Tl Ho Tl Ho Tl Ho Tl Ho Tl Ho Tl Ho Tl Ho", "substrate_atoms": 96, "positions_from_the_learned_potential_A": [[-1.5, 4.49, 7.37], [-2.99, 2.99, 7.19], [2.99, 8.98, 9.37], [-1.5, 4.49, 9.35], [-1.5, 4.49, 11.45], [2.99, 8.98, 11.48], [-2.99, 3.0, 13.61], [-1.5, 4.48, 13.59], [-1.49, 4.47, 15.76], [-3.0, 3.0, 15.76], [-3.04, 3.04, 17.85], [-1.46, 4.5, 17.93], [-1.5, 7.48, 7.37], [-2.99, 5.99, 7.19], [-3.0, 5.98, 9.37], [-1.5, 7.48, 9.35], [-1.5, 7.48, 11.45], [-2.99, 5.98, 11.48], [-2.99, 5.98, 13.6], [-1.49, 7.48, 13.55], [-1.46, 7.46, 15.64], [-2.97, 5.98, 15.69], [-2.94, 6.05, 17.7], [-1.46, 7.5, 17.83], [-4.49, 7.48, 7.37], [-5.98, 5.99, 7.19], [5.98, 5.98, 9.37], [-4.49, 7.48, 9.35], [1.49, 1.5, 11.45], [-0.0, 11.97, 11.48], [-0.0, 0.0, 13.59], [-4.49, 7.48, 13.56], [-4.5, 7.47, 15.67], [5.97, 6.0, 15.66], [5.95, 5.99, 17.65], [-4.45, 7.47, 17.88], [1.5, 4.49, 7.37], [0.0, 2.99, 7.19], [-0.0, 2.99, 9.37], [1.5, 4.49, 9.35], [1.49, 4.49, 11.45], [-0.0, 2.99, 11.48], [-0.0, 2.99, 13.61], [1.49, 4.49, 13.57], [1.49, 4.48, 15.71], [-0.0, 2.98, 15.72], [0.04, 2.93, 17.77], [1.56, 4.42, 17.84], [1.5, 7.48, 7.37], [0.0, 5.99, 7.19], [-0.0, 5.98, 9.37], [1.5, 7.48, 9.35], [1.49, 7.48, 11.45], [-0.0, 5.98, 11.48], [-0.0, 5.98, 13.6], [1.5, 7.49, 13.58], [1.49, 7.5, 15.74], [0.01, 5.97, 15.69], [0.02, 5.95, 17.72], [1.43, 7.52, 17.89], [1.5, 10.47, 7.37], [0.0, 8.98, 7.19], [-0.0, 8.98, 9.37], [1.5, 10.47, 9.35], [1.49, 10.47, 11.45], [-0.0, 8.98, 11.48], [0.0, 8.98, 13.59], [-4.49, 4.49, 13.58], [-4.47, 4.51, 15.73], [0.0, 9.0, 15.67], [-0.07, 9.05, 17.66], [-4.52, 4.56, 17.91], [-1.5, 10.47, 7.37], [-2.99, 8.98, 7.19], [2.99, 2.99, 9.37], [-1.5, 10.47, 9.35], [4.49, 4.49, 11.45], [-2.99, 8.98, 11.48], [-2.99, 8.97, 13.58], [4.49, 4.49, 13.55], [4.47, 4.52, 15.64], [-2.98, 8.96, 15.64], [-2.93, 8.92, 17.58], [4.45, 4.49, 17.83], [4.49, 7.48, 7.37], [2.99, 5.99, 7.19], [2.99, 5.98, 9.37], [4.49, 7.48, 9.35], [4.49, 7.48, 11.45], [2.99, 5.98, 11.48], [2.99, 5.99, 13.59], [4.48, 7.49, 13.59], [4.46, 7.5, 15.75], [2.97, 6.0, 15.68], [2.95, 5.98, 17.7], [4.47, 7.45, 17.93], [0.3, 2.11, 33.13], [-0.9, 4.51, 31.44], [0.3, 2.12, 29.62], [-0.9, 4.51, 27.72], [0.3, 2.11, 25.9], [-0.97, 4.52, 24.04], [0.51, 2.15, 22.02], [-1.28, 4.59, 20.3], [-2.1, 6.9, 33.13], [2.69, 3.31, 31.44], [-2.09, 6.9, 29.62], [2.69, 3.31, 27.72], [-2.1, 6.9, 25.9], [2.72, 3.25, 24.07], [-2.29, 7.16, 21.75], [2.08, 4.18, 20.18], [-0.9, 10.49, 33.13], [3.89, 6.9, 31.44], [-0.9, 10.5, 29.62], [3.89, 6.9, 27.72], [-0.9, 10.49, 25.9], [4.05, 6.8, 24.0], [-1.04, 10.2, 21.82], [4.31, 7.03, 20.27], [-3.29, 3.31, 33.13], [-4.49, 5.7, 31.44], [-3.29, 3.31, 29.62], [-4.49, 5.7, 27.72], [-3.29, 3.31, 25.9], [-4.48, 5.72, 23.92], [2.71, 9.16, 22.3], [-4.59, 5.19, 20.24], [1.5, 5.7, 33.13], [0.3, 8.1, 31.44], [1.5, 5.71, 29.62], [0.3, 8.1, 27.72], [1.49, 5.7, 25.9], [0.14, 8.2, 24.04], [1.46, 5.78, 22.63], [0.83, 7.54, 20.24]], "relaxed_positions_A": [[-1.5, 4.49, 7.37], [-2.99, 2.99, 7.19], [2.99, 8.98, 9.37], [-1.5, 4.49, 9.35], [-1.5, 4.49, 11.45], [2.99, 8.98, 11.48], [-3.0, 3.0, 13.63], [-1.5, 4.48, 13.58], [-1.5, 4.46, 15.73], [-3.01, 3.01, 15.75], [-3.04, 3.03, 17.8], [-1.47, 4.49, 17.94], [-1.5, 7.48, 7.37], [-2.99, 5.99, 7.19], [-3.0, 5.98, 9.37], [-1.5, 7.48, 9.35], [-1.5, 7.48, 11.45], [-2.99, 5.98, 11.48], [-2.99, 6.02, 13.61], [-1.5, 7.48, 13.54], [-1.45, 7.45, 15.63], [-2.99, 5.98, 15.71], [-2.96, 6.07, 17.71], [-1.47, 7.5, 17.82], [-4.49, 7.48, 7.37], [-5.98, 5.99, 7.19], [5.98, 5.98, 9.37], [-4.49, 7.48, 9.35], [1.49, 1.5, 11.45], [-0.0, 11.97, 11.48], [-0.0, 0.0, 13.6], [-4.49, 7.48, 13.54], [-4.51, 7.46, 15.64], [5.98, 5.99, 15.69], [5.96, 5.99, 17.67], [-4.46, 7.46, 17.86], [1.5, 4.49, 7.37], [0.0, 2.99, 7.19], [-0.0, 2.99, 9.37], [1.5, 4.49, 9.35], [1.49, 4.49, 11.45], [-0.0, 2.99, 11.48], [0.01, 2.97, 13.62], [1.49, 4.49, 13.56], [1.46, 4.5, 15.7], [0.0, 2.98, 15.73], [0.07, 2.93, 17.76], [1.54, 4.44, 17.87], [1.5, 7.48, 7.37], [0.0, 5.99, 7.19], [-0.0, 5.98, 9.37], [1.5, 7.48, 9.35], [1.49, 7.48, 11.45], [-0.0, 5.98, 11.48], [-0.01, 5.99, 13.61], [1.5, 7.49, 13.57], [1.51, 7.49, 15.72], [0.0, 5.98, 15.7], [0.01, 5.96, 17.72], [1.45, 7.5, 17.9], [1.5, 10.47, 7.37], [0.0, 8.98, 7.19], [-0.0, 8.98, 9.37], [1.5, 10.47, 9.35], [1.49, 10.47, 11.45], [-0.0, 8.98, 11.48], [-0.03, 8.97, 13.6], [-4.49, 4.49, 13.57], [-4.47, 4.48, 15.71], [-0.01, 9.0, 15.7], [-0.1, 9.06, 17.7], [-4.52, 4.54, 17.92], [-1.5, 10.47, 7.37], [-2.99, 8.98, 7.19], [2.99, 2.99, 9.37], [-1.5, 10.47, 9.35], [4.49, 4.49, 11.45], [-2.99, 8.98, 11.48], [-2.98, 8.96, 13.59], [4.49, 4.49, 13.54], [4.48, 4.54, 15.63], [-2.99, 8.97, 15.66], [-2.95, 8.91, 17.61], [4.44, 4.49, 17.83], [4.49, 7.48, 7.37], [2.99, 5.99, 7.19], [2.99, 5.98, 9.37], [4.49, 7.48, 9.35], [4.49, 7.48, 11.45], [2.99, 5.98, 11.48], [3.0, 5.98, 13.61], [4.48, 7.49, 13.57], [4.45, 7.51, 15.71], [2.98, 5.98, 15.69], [2.96, 5.95, 17.71], [4.47, 7.46, 17.93], [0.31, 2.11, 33.01], [-0.89, 4.51, 31.32], [0.31, 2.12, 29.5], [-0.89, 4.51, 27.6], [0.31, 2.11, 25.78], [-0.97, 4.52, 23.89], [0.53, 2.16, 22.04], [-1.29, 4.6, 20.25], [-2.08, 6.9, 33.01], [2.7, 3.31, 31.32], [-2.08, 6.9, 29.5], [2.7, 3.31, 27.6], [-2.09, 6.9, 25.78], [2.75, 3.29, 23.99], [-2.23, 7.15, 21.78], [2.12, 4.16, 20.15], [-0.89, 10.49, 33.01], [3.9, 6.9, 31.32], [-0.88, 10.5, 29.5], [3.9, 6.9, 27.6], [-0.89, 10.49, 25.78], [4.07, 6.81, 23.84], [-1.04, 10.18, 21.77], [4.36, 7.05, 20.23], [-3.28, 3.31, 33.01], [-4.48, 5.7, 31.32], [-3.28, 3.31, 29.5], [-4.48, 5.7, 27.6], [-3.28, 3.31, 25.78], [-4.48, 5.7, 23.81], [2.71, 9.16, 22.25], [-4.59, 5.18, 20.19], [1.51, 5.7, 33.01], [0.31, 8.1, 31.32], [1.51, 5.71, 29.5], [0.31, 8.1, 27.6], [1.51, 5.7, 25.78], [0.19, 8.18, 23.94], [1.47, 5.76, 22.54], [0.9, 7.54, 20.18]], "largest_force_eV_per_A": 0.038}, "run_times": ["structure search with the learned potential PET-MAD and D3 (136 atoms): 176 s on 16 vCPUs (AMD EPYC).", "r²SCAN+rVV10 relaxation of a slab in our DFT code, 3 runs (96 to 136 atoms): 122 to 285 s each on 16 vCPUs (AMD EPYC).", "r²SCAN+rVV10 single point of a slab in our DFT code, 3 runs (96 to 136 atoms): 68 to 342 s each on 16 vCPUs (AMD EPYC).", "r²SCAN+rVV10 relaxation of a slab in our DFT code, 2 runs (40 atoms): 107 to 311 s each on 16 vCPUs (AMD EPYC).", "r²SCAN+rVV10 single point of a slab in our DFT code, 2 runs (40 atoms): 127 to 220 s each on 16 vCPUs (AMD EPYC, Intel Xeon)."]}